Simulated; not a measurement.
{"formula": "TiAu", "space_group": "P4/mmm", "property": "Bader charges", "method": {"name": "r²SCAN, with Bader's analysis of the density", "program": "our DFT code", "known_error": "In our tests on over 100 crystals, our DFT code's and VASP's mean charges of an element differed by 0.01 e in the median, and by about 0.3 e at most, in perchlorates, where our DFT code's match a calculation with all the electrons."}, "notes": ["A Bader charge is not an oxidation state: in a salt it's usually smaller, and in an alloy it also counts how the atoms share the space.", "Our own script averages the atoms' charges, and gives any maximum of the density on a bond between two like atoms of a non-metal or metalloid to those atoms.", "Electrons between the atoms, as in an electride, count as an atom's unless the density has a maximum there.", "The values leave out spin–orbit coupling.", "The remaining notes are on the crystal's structure and ground state.", "r²SCAN can give a metal moments that are too large, or that the real one lacks, and can choose the wrong order."], "caution": "The crystal's structure or ground state is in some doubt; see the notes after the results.", "values": {"mean_charges_e": {"Ti": 1.34, "Au": -1.34}, "mean_basin_volumes_Å3": {"Ti": 11.0, "Au": 22.9}}, "structure": {"cell": {"a": 2.93, "c": 3.938}, "sites": [["Ti", "1a", 0, 0, 0], ["Au", "1d", 0.5, 0.5, 0.5]], "relaxed_in": "r²SCAN", "starting_structure": "a calculated one from the Materials Project"}, "ground_state": {"method": "r²SCAN", "program": "our DFT code", "energy_above_hull_meV_per_atom": 47, "magnetic_order": "antiferromagnetic"}, "notes_on_the_results": {"notes": ["The remaining notes are on the crystal's structure and ground state.", "The crystal's relaxation began in space group Pm-3m with 2 atoms in the primitive cell, and didn't keep that symmetry.", "The crystal lies 47 meV per atom above another structure of this formula, one from the Materials Project in space group Pmma.", "Against the structure on which the magnetic orders were first compared, the lowest one's relaxation strains the crystal by up to 19.0%."]}, "run_times": {"this_property": ["Our DFT code, r²SCAN single point with Bader charges (4 atoms, 3,072 k-points, spin-polarised): 60 s on 4 vCPUs (AMD EPYC)."]}}